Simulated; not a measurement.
{"fragment": "CHC", "formula": "C2H", "covered_by": "F*, 12 in the cell, or 11.8 a nm²", "face": "Ru(0001)", "about": "Part of a network of reactions for the thermal atomic layer deposition of Ru on itself. The slab was cut from the crystal at rev-vdW-DF2's lattice (a = 2.711, c = 4.276 Å), and is 6.4 Å thick, with its lowest 50% of atoms held. In rev-vdW-DF2's tests of this slab with Cl, CO and an adatom, a finer k-mesh than the energies' moved an energy of adsorption by up to 0.01 eV (0.5%), a wider cell (where the site was the same) by 0.01 eV (0.6%), and more held layers by 0.07 eV (3.3%), where the percentages are of those energies' mean size.", "method": "Plane-wave PAW DFT in our DFT code. rev-vdW-DF2 made the structures and vibrations, from starts that learned potentials proposed, and r²SCAN+rVV10, optB88-vdW and RPBE are single points on those structures. optB88-vdW is close kin to rev-vdW-DF2, so their agreement shows little. RPBE has no dispersion, so it binds large fragments too weakly, to the slab and to each other. A star marks what is adsorbed. Energies are electronic, with no zero-point energy unless they say so. PET-MAD ran with D3 dispersion. The slab is Ru64, with its lowest 32 atoms held, in a cell of 1.02 nm² by 22.5 Å, with a dipole correction. Its k-mesh is 2×2 shifted for structures and 3×3 shifted for energies, which are extrapolated from a Gaussian smearing of 0.2 eV. Each energy had a search for lower electronic states. rev-vdW-DF2's also tested for a magnet, and the other methods have spin only where it found one. In a bond or a structure the slab's atoms are marked (s) and the layer's (l), and z is from the slab's highest atom under the layer alone. Atoms count as bonded within 1.22 times the sum of their covalent radii plus 0.1 Å, and hollows of different stacking aren't told apart. Wavenumbers are with the slab held still, so by the reduced mass the stretch of a bond to one of its atoms is too low, by up to about half where that atom is much the lighter. The layer is held still too, so the stretch of a heavy atom's bond to one of its light atoms can be several times too low. The layer's copies are spectators, and whatever the equation names is added to them. Every structure has that same count, which stay whole on the slab but are arranged anew, and its energy is taken against the layer alone, as its own search arranged it, which needn't be the lowest way. What is added can squeeze the spectators into the rest of a small cell, which can cost more than on a wide face at this coverage. Only a metal atom that is added, bare or in a complex, may bond to spectators, and not if one of its ligands is their like. Any other bond to one counts as another species, and so as another step. Whether such a layer would form, or last at a process's temperature, isn't tested here.", "the_layer_alone_in_rev-vdW-DF2": {"copies_by_their_bonds": {"F to 3 Ru": 8, "F to 1 Ru": 4}}, "known_errors": ["Against 9 binding energies of H, O and small molecules on Ru, Rh and Ir, derived from measurements, the mean absolute error was 0.33 eV (29% of the mean size) in rev-vdW-DF2, 0.49 (43%) in r²SCAN+rVV10, 0.33 (29%) in optB88-vdW and 0.29 (25%) in RPBE. In rev-vdW-DF2, all of them were too strong. RPBE's error is mostly that of NH₃ and two alkanes, which it binds too weakly or not at all. In rev-vdW-DF2, 7 differences between them of over 0.2 eV (0.61 on average) were 25% off, and 100% had the right sign. So rev-vdW-DF2 missed our pass mark (0.2 eV and 25%, with differences under 50% off and 85% right in sign). Trends between faces are barely tested. No measured case had a halogen, a precursor or a large ligand, or was on Mo or a compound.", "That check is of clean faces. Among spectators only two values were checked, water's binding among O on Ru and CO's barrier to burning among O on Rh (with 0.44 of a layer, against the measured 0.5), and the mean absolute error was 0.18 eV (20% of the mean size) in rev-vdW-DF2, 0.33 (37%) in r²SCAN+rVV10, 0.18 (21%) in optB88-vdW and 0.27 (30%) in RPBE. These are too few for a pass.", "A lower arrangement may exist. A fragment that is no step's reactant has seldom had such a start.", "Of 161 random states and tops on covered faces, a search twice as long from another seed found one lower by over 0.1 eV for 29 (18%), by 1.12 eV at most, and only a higher one for 25. It found one for 1 of the 2 that had none.", "In 14 random cases with no spin in the narrower cells, VASP's r²SCAN+rVV10 gave the saddles' heights over their two ends within 0.008 eV of this program's on average (1.0% of their mean size), and 0.04 eV at worst."], "search": "The learned potential PET-MAD relaxed 56 starts, and then 32 changes to the lowest. Some were set aside, as a spectator rose out of contact with the slab (3 starts). Another learned potential relaxed the lowest again. DFT relaxed 5 of the proposed structures.", "reaction": "2 CH4(g) → CHC* + 3.5 H2(g)", "its_energy_eV": {"covered": {"rev-vdW-DF2": 3.79, "r²SCAN+rVV10": 4.07, "optB88-vdW": 3.91, "RPBE": 4.8, "range": "1.01 eV, 24% of their mean size (0.28 eV without RPBE)", "signs": "agree"}, "clean": {"rev-vdW-DF2": 1.84, "r²SCAN+rVV10": 1.99, "optB88-vdW": 1.96, "RPBE": 2.58}}, "rise_from_the_clean_face_eV": {"rev-vdW-DF2": 1.95, "r²SCAN+rVV10": 2.08, "optB88-vdW": 1.94, "RPBE": 2.22, "range": "0.28 eV, 14% of their mean size (0.14 eV without RPBE)", "signs": "agree"}, "in_rev-vdW-DF2": {"bonded": "C to 3 Ru; C to 2 Ru", "bonded_on_the_clean_face": "C to 3 Ru (×2)", "bonds_to_the_slab_Å": {"C1–Ru(s)": [1.95, 2.06, 2.11], "C2–Ru(s)": [2.14, 2.17]}, "own_bonds_Å": {"C1–C2": 1.35, "C2–H3": 1.09}, "bader_charge_e": -0.44, "bader_charges_e": {"C1": -0.39, "C2": -0.26, "H3": 0.21}, "work_function_eV": {"the_layer_alone": 7.5, "with_it": 7.35}, "wavenumbers_cm-1": "269 326 415 452 499 700 856 1417 3101", "to_the_nearest_spectators_Å": ["C2–F(l) 2.78", "C2–F(l) 2.83", "C1–F(l) 2.84"], "structure_Å": "C1 0.00 0.00 1.22; C2 -0.06 -1.28 1.62; H3 -0.08 -1.87 2.55; Ru(s) -1.50 -0.94 0.07; Ru(s) 1.41 -0.97 0.06; Ru(s) -0.09 1.59 0.09; F(l) -2.84 -1.22 1.68; F(l) 2.77 -1.36 1.67; F(l) -0.73 2.70 1.71"}, "run_times": ["a search for a fragment's layers with the learned potential PET-MAD (88 atoms): 1,569 s on 16 vCPUs (AMD EPYC).", "anneals by molecular dynamics, and relaxations with a learned potential, and not DFT (76 atoms): 120 s on one shared H100.", "relaxations with a learned potential, and not DFT, 2 runs (76 to 79 atoms): 1 to 2 s each on one shared H100.", "rev-vdW-DF2 relaxation of a slab in our DFT code, 9 runs (76 to 79 atoms): 44 to 127 s each on 16 vCPUs (AMD EPYC).", "rev-vdW-DF2 single point on a slab in our DFT code, with a search for lower electronic states, 4 runs (76 to 79 atoms): 32 to 398 s each on 16 vCPUs (AMD EPYC, Intel Xeon).", "a search for a fragment's poses with the learned potential PET-MAD (67 atoms): 72 s on 16 vCPUs (AMD EPYC).", "a search for a fragment's poses among spectators with the learned potential PET-MAD (79 atoms): 270 s on 16 vCPUs (Intel Xeon).", "r²SCAN+rVV10 single point on a slab in our DFT code, with a search for lower electronic states, 2 runs (76 to 79 atoms): 122 to 303 s each on 16 vCPUs (AMD EPYC, Intel Xeon).", "optB88-vdW single point on a slab in our DFT code, with a search for lower electronic states, 2 runs (76 to 79 atoms): 39 to 96 s each on 16 vCPUs (AMD EPYC).", "RPBE single point on a slab in our DFT code, with a search for lower electronic states, 2 runs (76 to 79 atoms): 35 to 141 s each on 16 vCPUs (AMD EPYC, Intel Xeon).", "rev-vdW-DF2 force constants of an adsorbate by finite differences in our DFT code (79 atoms): 591 s on 16 vCPUs (Intel Xeon)."]}